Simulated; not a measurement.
{"formula": "CaYCuS3", "space_group": "Pnma", "property": "relaxed structure and formation energy", "method": {"name": "r²SCAN", "program": "dft", "known_error": "On compounds other than oxides and halides in our tests, it missed measured formation enthalpies by 0.06 eV per atom and volumes by 1.6% on average. Its competing phases and elements may have used any of our builds. Put on one zero, their energies agreed within 0.13 meV per atom in nine of ten, but about one magnetic run in fifty ended in another state."}, "notes": ["DFT took every step of the relaxation. No distortion of lower symmetry was looked for, except any that an order of spins or orbitals brings, so the crystal may be unstable against one.", "The hull is built from a list of measured and predicted phases of these elements, in the same method. Most of those were relaxed by a learned potential and then loosely by DFT, which in a few left the potential's cell as it was.", "In our tests the cohesive energies of 22 transition metals missed by 0.4 eV per atom on average, and a compound carries its elements' errors in proportion.", "A label such as S1 counts that element's sites, in the structure's order.", "r²SCAN puts Cu's and Ag's filled d levels too high, so such a compound's gap is typically 0.6 to 1.1 eV too narrow, and can close."], "caution": "Some of these results are doubtful; see the notes after them.", "structure": {"cell": {"a": 10.774, "b": 3.929, "c": 11.235}, "sites": [["Ca", "4c", 0.1824, 0.25, 0.0035], ["Y", "4c", 0.0115, 0.25, 0.687], ["Cu", "4c", 0.2566, 0.25, 0.2846], ["S", "4c", 0.1097, 0.25, 0.4366], ["S", "4c", 0.2766, 0.25, 0.684], ["S", "4c", 0.4522, 0.25, 0.3621]], "relaxed_in": "r²SCAN", "before_relaxation": {"source": "a calculated one from the Open Quantum Materials Database", "space_group": "Pnma", "cell": {"a": 10.796, "b": 3.941, "c": 11.201}, "sites": [["Ca", "4c", 0.182, 0.25, 0.0039], ["Y", "4c", 0.0123, 0.25, 0.6861], ["Cu", "4c", 0.2573, 0.25, 0.2863], ["S", "4c", 0.1093, 0.25, 0.4391], ["S", "4c", 0.2777, 0.25, 0.6845], ["S", "4c", 0.4541, 0.25, 0.3626]]}}, "values": {"formation_energy_eV_per_atom": -1.87, "energy_above_hull_meV_per_atom": 31, "cohesive_energy_eV_per_atom": 5.03, "band_gap_eV": 1.45, "gap_is_direct": true, "least_direct_gap_eV": 1.45, "density_g_per_cm3": 4.03, "volume_Å3_per_atom": 19.82, "magnetic_order": "none", "dimensions_of_bonding": 3, "is_polar": false, "nearest_neighbours_Å": {"Cu–S": 2.28, "Y–S": 2.74, "Ca–S": 2.86}, "neighbours": {"Ca": "7 S at 2.86 to 3.07 Å", "Y": "7 S at 2.74 to 3.01 Å", "Cu": "4 S (1 at 2.28, 2 at 2.29 and 1 at 2.33 Å) [CuS₄ tetrahedron, angles 105 to 118°]", "S1": "1 Cu at 2.33 Å, 3 Y (2 at 2.74 and 1 at 3.01 Å) and 2 Ca at 3.07 Å", "S2": "2 Cu at 2.29 Å (118° apart), 2 Y at 2.86 and 2.92 Å and 2 Ca at 2.86 Å", "S3": "1 Cu at 2.28 Å, 2 Y at 2.81 Å and 3 Ca (1 at 2.90 and 2 at 2.91 Å)"}, "shortest_distances_of_other_pairs_Å": {"Ca–Cu": 3.22, "Y–Cu": 3.36, "Ca–Ca": 3.93, "Y–Y": 3.93, "Cu–Cu": 3.93}, "lowest_mixture_of_other_formulas": [{"formula": "YCuS2", "space_group": "Pnma", "share_of_atoms": 0.667, "formation_energy_eV_per_atom": -1.603, "structure_is_from": "the Materials Project"}, {"formula": "CaS", "space_group": "Fm-3m", "share_of_atoms": 0.333, "formation_energy_eV_per_atom": -2.461, "structure_is_from": "the Materials Project"}], "energy_above_that_mixture_meV_per_atom": 19, "lower_form_from_a_second_start": {"space_group": "Pnma", "cell": {"a": 10.252, "b": 3.848, "c": 12.555}, "sites": [["Ca", "4c", 0.2145, 0.25, -0.0006], ["Y", "4c", -0.0204, 0.25, 0.7376], ["Cu", "4c", 0.2698, 0.25, 0.2734], ["S", "4c", 0.1035, 0.25, 0.3967], ["S", "4c", 0.236, 0.25, 0.6656], ["S", "4c", 0.4506, 0.25, 0.3841]]}}, "notes_on_the_results": {"notes": ["Through its 7 S, Ca shares faces with 2 Ca, edges with 2 Ca, 6 Y and 3 Cu, and corners with 4 Y and 3 Cu. Through its 7 S, Y shares edges with 6 Ca, 4 Y and 4 Cu, and corners with 4 Ca, 2 Y and 1 Cu. Through its 4 S, Cu shares edges with 3 Ca and 4 Y, and corners with 3 Ca, 1 Y and 2 Cu (Cu–S–Cu 118°).", "Started from a learned potential's guess instead, DFT relaxes the crystal into another form, with space group Pnma and 20.64 Å³ per atom, which is 31 meV per atom lower.", "Neighbours in that form: Ca has 7 S at 2.88 to 3.08 Å. Y has 6 S (2 at 2.70, 2 at 2.76 and 2 at 2.78 Å) and 4 Cu (2 at 3.20 and 2 at 3.24 Å) [YS₆ octahedron, angles 87 to 95°]. Cu has 4 S (1 at 2.30, 1 at 2.32 and 2 at 2.35 Å) and 4 Y (2 at 3.20 and 2 at 3.24 Å) [CuS₄ tetrahedron, angles 101 to 112°]. S1 has 1 Cu at 2.30 Å, 2 Y at 2.70 Å and 2 Ca at 2.97 Å. S2 has 2 Cu at 2.35 Å (110° apart), 2 Y at 2.78 Å and 2 Ca at 2.88 Å. S3 has 1 Cu at 2.32 Å, 2 Y at 2.76 Å and 3 Ca (2 at 2.94 and 1 at 3.08 Å). The shortest Ca–Cu distance is 3.43 Å, Ca–Ca 3.85 Å, Y–Y 3.85 Å and Cu–Cu 3.85 Å.", "The other values and the later notes are of the crystal, and not of that form.", "The formation energy is relative to fcc Ca, hcp Y (ferromagnetic in r²SCAN, unlike the real metal; the moments lower that metal by about 40 meV per Y atom), fcc Cu and orthorhombic S₈.", "The crystal lies 31 meV per atom above another structure of this formula, one from OQMD in space group Pnma too but with its atoms arranged differently. That structure has a formation energy of −1.901 eV per atom and 20.7 Å³ per atom, and is listed with 24 atoms in its primitive cell. On its own mesh of k-points, that structure's gap is 1.5 eV in r²SCAN.", "No moments survive from a start with parallel spins.", "The band gap is direct, at Γ."]}, "run_times": {"relaxation_and_ground_state": ["The learned potential PET-MAD, first guess at the structure, which DFT may not use (24 atoms): 9 s on 4 vCPUs (AMD EPYC).", "r²SCAN single point, 2 runs (24 atoms, 20 k-points, spin-polarised): 35 to 60 s each on 4 vCPUs (Intel Xeon).", "r²SCAN single point, 2 runs (24 atoms): 9 s (84 k-points) and 13 s (90 k-points) on 16 vCPUs.", "r²SCAN relaxation, 2 runs (24 atoms, 20 k-points): 7 s (4 steps) and 15 s (5 steps) on 16 vCPUs.", "r²SCAN relaxation (24 atoms, 12 k-points, 4 steps): 20 s on 4 vCPUs (Intel Xeon).", "r²SCAN single point with band energies (24 atoms, 20 k-points, bands at 58 k-points): 29 s on 16 vCPUs (Intel Xeon).", "r²SCAN single point with band energies, 2 runs (24 atoms, 20 k-points): 23 s (bands at 7 k-points) and 43 s (bands at 9 k-points) on 4 vCPUs (Intel Xeon).", "Together these used 32 vCPU-minutes."]}}